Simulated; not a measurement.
{"formula": "CoHfF6", "space_group": "R-3", "property": "lattice thermal conductivity", "of": {"temperature_K": 300}, "method": {"name": "the phonons' Boltzmann equation with three-phonon, four-phonon and isotope scattering but none by spins, and wave-like tunnelling between branches, on forces from r²SCAN+U", "program": "The DFT code, phono3py 4.13 and FourPhonon 1.3, with our own scripts for the force constants", "known_error": "In our test of r²SCAN near 300 K on 7 crystals with such strongly damped phonons, it was typically a factor of 1.4 from the measured value, and mostly too low. None of those was a metal or a magnet, or held hydrogen."}, "notes": ["The crystal is taken as perfectly ordered, and any mixing of its elements on one kind of site, as in a solid solution, would usually lower the conductivity, and greatly if their masses differ widely.", "The conductivity is a mean over directions, for the perfect lattice as it is at 0 K, whether or not that survives to this temperature.", "The force constants were fitted to the forces in 84 randomly displaced supercells, with Born charges found by perturbation theory with PBEsol+U, on the crystal as relaxed in that, with a U of 3.32 eV on Co.", "The strongest bonds set the cubic forces' share, which says little of a loosely held atom.", "The carriers' medians are weighted by the heat that each mode carries, and that of the free path needn't be the product of the other two. These medians follow whichever modes still carry the heat, so more scattering can raise them.", "Branches are counted from the lowest at each wavevector.", "The phonons' mesh has 1,089 wavevectors, and a listed mode's share of the heat is that of all its equivalent wavevectors together. The modes nearest Γ also stand for the longer waves that the mesh misses, so their shares, and those of the lowest frequencies, depend on the mesh. The four-phonon rates are sampled at random, so the lifetime and share of a mode that is scattered mostly that way can be far off.", "Tunnelling between branches is in the conductivity, and is left out of the shares of the heat and of the medians.", "The heat capacity and the diffusivity too are the vibrations' alone.", "Wavevectors q are in the reciprocal axes of the conventional cell.", "The values leave out spin–orbit coupling.", "The remaining notes are on the crystal's structure and ground state.", "In our tests on five chlorides and bromides, the gap in r²SCAN with a U was up to 1.5 eV too narrow. We have tested no fluoride, whose gap may be several eV too narrow.", "r²SCAN+U can choose the wrong magnetic order, or give one to a crystal that really has none."], "caution": "Some of these results are doubtful; see the notes after them.", "structure": {"cell": {"a": 5.443, "c": 13.874}, "sites": [["Co", "3a", 0, 0, 0], ["Hf", "3b", 0, 0, 0.5], ["F", "18f", 0.004, 0.4071, 0.2499]], "relaxed_in": "r²SCAN+U (U = 2.3 eV on Co)", "starting_structure": "a calculated one from the Alexandria database"}, "values": {"conductivity_W_per_m_K": 3.3, "conductivity_by_axis_W_per_m_K": {"a": 3.0, "b": 3.0, "c": 3.9}, "isotopically_pure_conductivity_W_per_m_K": 3.3, "conductivity_in_100_nm_grains_W_per_m_K": 2.8, "conductivity_by_axis_within_one_100_nm_grain_W_per_m_K": {"a": 2.7, "b": 2.7, "c": 3.2}, "frequency_below_which_heat_is_carried_in_100_nm_grains_cm-1": {"50%": 61, "90%": 195}, "percent_of_heat_by_the_lowest_three_branches_in_100_nm_grains": 77, "lattice_thermal_diffusivity_mm2_per_s": 1.4, "isochoric_heat_capacity_MJ_per_m3_K": 2.37, "heat_carriers": {"median_free_path_nm": 9.2, "median_speed_km_per_s": 2.3, "median_lifetime_ps": 4.0, "percent_of_heat_capacity_that_carries_half_the_heat": 3.7}, "frequency_below_which_heat_is_carried_cm-1": {"50%": 57, "90%": 181}, "percent_of_heat_by_frequency_cm-1": {"0 to 25": 15, "25 to 50": 26, "50 to 75": 29, "75 to 100": 10, "100 to 125": 3, "125 to 150": 3, "150 to 175": 3, "175 to 200": 2, "200 to 225": 2, "225 to 250": 2, "over 250": 4}, "percent_of_heat_by_branch": {"1": 32, "2": 29, "3": 19, "4": 1, "5": 2, "6": 1, "7 to 24": 15}, "modes_that_carry_the_most_heat": [{"branch": 2, "at": "q = (1/11, 0, 0)", "equivalent_wavevectors": 6, "frequency_cm-1": 15, "speed_km_per_s": 2.8, "lifetime_ps": 34, "percent_of_heat": 2.7}, {"branch": 2, "at": "q = (0, 1/11, 1/3)", "equivalent_wavevectors": 6, "frequency_cm-1": 22, "speed_km_per_s": 2.7, "lifetime_ps": 30, "percent_of_heat": 2.5}, {"branch": 1, "at": "q = (1/11, 0, 0)", "equivalent_wavevectors": 6, "frequency_cm-1": 12, "speed_km_per_s": 2.4, "lifetime_ps": 30, "percent_of_heat": 1.9}, {"branch": 3, "at": "q = (1/11, 0, 0)", "equivalent_wavevectors": 6, "frequency_cm-1": 20, "speed_km_per_s": 3.6, "lifetime_ps": 13, "percent_of_heat": 1.8}, {"branch": 1, "at": "q = (0, 1/11, 1/3)", "equivalent_wavevectors": 6, "frequency_cm-1": 19, "speed_km_per_s": 2.1, "lifetime_ps": 29, "percent_of_heat": 1.4}, {"branch": 1, "at": "q = (1/11, 0, 1/3)", "equivalent_wavevectors": 6, "frequency_cm-1": 17, "speed_km_per_s": 1.7, "lifetime_ps": 36, "percent_of_heat": 1.2}, {"branch": 3, "at": "q = (0, 0, 1/3)", "equivalent_wavevectors": 2, "frequency_cm-1": 28, "speed_km_per_s": 3.4, "lifetime_ps": 20, "percent_of_heat": 1.2}, {"branch": 2, "at": "q = (1/11, 1/11, 1/3)", "equivalent_wavevectors": 6, "frequency_cm-1": 30, "speed_km_per_s": 3.1, "lifetime_ps": 13, "percent_of_heat": 1.1}], "heat_capacity_weighted_anharmonic_linewidth_percent_of_frequency": 4.1, "cubic_forces_at_classical_thermal_displacements_percent_of_harmonic": 20, "four_phonon_percent_of_heat_carrying_phonons_scattering": 19, "tunnelling_percent_of_conductivity": 11}, "ground_state": {"method": "r²SCAN+U", "program": "dft", "energy_above_hull_meV_per_atom": 15, "magnetic_order": "antiferromagnetic"}, "notes_on_the_results": {"notes": ["Those differ slightly, which adds to the error of any difference between the runs, and can by itself fail a check.", "The forces are those of the antiferromagnetic state that was calculated, at 0 K. Its spins or orbitals then have less symmetry than the crystal, so the fit averages the force constants over their domains, and misses the harmonic forces by 0.3%. Heat that the spins carry is left out, and so is their scattering of phonons. That scattering would lower the lattice's part, above all where the spins are disordered. In our test at 300 K, MnF₂, MnO and MnTe, and NiO and Fe₂O₃ with a U, came out at 0.7 to 1.4 times their measured conductivities, but Cr₂O₃ at 3.4 times.", "The conductivity would be 22% higher without four-phonon scattering, and 1% lower in the relaxation-time approximation.", "Our own correction for the longest sound waves, which phono3py's mesh samples poorly, gives 6% of the conductivity.", "The grains' walls are taken to scatter every phonon. The conductivity in grains includes 0.37 W/(m K) of tunnelling, which was calculated again with the walls' scattering added to the modes' widths. The values by axis within one grain include tunnelling.", "Tunnelling isn't calculated again for the mean values without four-phonon scattering and with one isotope of each element, but is held at 0.37 W/(m K).", "By the fitted force constants, the lowest optical mode at Γ is 86 cm⁻¹, with 100% of its kinetic energy on F; and the lowest mode of the waves that double the cell, at q = (0, 1/2, 1), is 43 cm⁻¹, with 55% of its kinetic energy on Hf, 26% on F and 18% on Co. A mode can be low because its atoms are heavy, so these shares needn't show which atom is held most loosely.", "At 300 K its phonons are strongly damped. Heat then also shifts their frequencies, which is left out, and can change the value by a third or more.", "A separate calculation of its harmonic spectrum, by frozen waves, found no imaginary mode at its own wavevectors."]}, "run_times": {"this_property": ["Drawing of randomly displaced supercells: 2 s on 4 vCPUs (AMD EPYC).", "r²SCAN+U single point, 86 runs (spin-polarised): from 23 s (48 atoms, 2×2×2 k-mesh) to 6.0 min (80 atoms, 2×2×2 k-mesh) on 16 vCPUs, summing to 1.9 h.", "r²SCAN+U single point, 2 runs (6 k-points, spin-polarised): 10 min (80 atoms) and 14 min (64 atoms) on 16 vCPUs (AMD EPYC).", "PBEsol+U single point, 4 runs (16 atoms, spin-polarised): from 13 s (24 k-points, light settings) to 22 s (48 k-points) on 4 vCPUs (AMD EPYC), summing to 70 s.", "PBEsol+U single point (16 atoms, 168 k-points, spin-polarised): 43 s on 16 vCPUs (AMD EPYC).", "PBEsol+U search for the lowest filling of the orbitals, 2 runs (16 atoms, 12 k-points, spin-polarised, light settings): 7 s to 2.2 min each on 4 vCPUs (AMD EPYC).", "PBEsol+U relaxation (16 atoms, 48 k-points, spin-polarised, 9 steps): 25 s on 16 vCPUs (AMD EPYC).", "PBEsol+U single point with band energies, 2 runs (16 atoms, 168 k-points, spin-polarised): 16 s (bands at 28 k-points) and 50 s (bands at 155 k-points) on 16 vCPUs (AMD EPYC).", "PBEsol+U DFPT permittivity and Born charges with their ground state (16 atoms, 32 k-points, further k-points of its own for the field's response, spin-polarised): 1.9 min on 16 vCPUs (AMD EPYC).", "phono3py and FourPhonon, phonon Boltzmann transport with three-phonon scattering and randomly sampled four-phonon processes, after a fit of force constants to given forces (8 atoms, 1,089 three-phonon q-points): 3.1 min on 16 vCPUs (AMD EPYC).", "Together these used 39 vCPU-hours."]}}